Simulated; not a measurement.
{"formula": "Ta4Nb", "space_group": "I4/m", "property": "optical response and colour of a metal", "method": {"name": "r²SCAN", "program": "dft", "known_error": "In our tests on 21 metals, its reflectance near 633 nm missed the measured one by 4 percentage points in the median, but by 19 to 28 in copper, TiN and AuAl₂, and in an earlier test by 38 in VN."}, "notes": ["The spectrum is that of independent particles, without local fields or spin–orbit coupling. The free electrons' damping isn't calculated, but taken as 0.1 eV. The transitions between bands are smeared by 0.1 eV, and their lifetimes, which would smooth peaks and dips, are left out.", "A reflectance is a flat surface's at normal incidence, and the colour is that of its mirror reflection in daylight. They and ε are means over polarisations. The film is free-standing and has that mean ε, and the sunlight is AM1.5G. The sphere is far smaller than the wavelength, and a value for a range is a mean over photon energy. The dip is the lowest clear local minimum from 390 to 750 nm, and its place is only rough.", "The lowest plasmon is taken as the first energy at which ε₁ rises through zero with an ε₂ under 2, or under 5 if that zero is sharp. The strongest peak of energy loss can lie far higher. Over 8 eV ε₁ often grazes zero, so the plasmon can be many eV wide, and another zero could have counted. Its energy hasn't been tested against measurement."], "values": {"unscreened_plasma_energy_of_free_electrons_eV": 7.74, "least_unscreened_plasma_energy_over_polarisations_eV": 7.47, "polarisation_of_plasmon_and_onset": "none, as they are those of the mean ε", "lowest_plasmon_eV": 22.34, "interband_onset_eV": null, "reflectance_percent": {"450 nm": 44, "550 nm": 38, "633 nm": 52, "650 nm": 58}, "permittivity_at_633_nm": {"ε1": -4.1, "ε2": 7.7}, "dip_in_reflectance": {"wavelength_nm": 560, "reflectance_percent": 38}, "interband_ε2": {"0.5 eV": 44, "0.75 eV": 14, "1 eV": 9.1, "1.25 eV": 9.0, "1.5 eV": 8.4, "2 eV": 7.1, "3 eV": 16, "5 eV": 17}, "plasmonic_quality_−ε1/ε2_at_633_nm": 0.52, "colour_CIELAB": {"L*": 70, "a*": 9, "b*": -4, "C*": 10}, "sunlight_absorbed_by_an_opaque_piece_percent": 32, "daylight_through_a_10_nm_film_percent": 41, "width_of_hyperbolic_range_eV": 0.0, "absorption_of_a_small_sphere_in_water_um2_per_um3": {"400 to 700 nm": 18, "700 to 1350 nm": 3.8}, "mean_interband_ε2_from_800_to_2500_nm": 13}, "structure": {"cell": {"a": 7.381, "c": 3.311}, "sites": [["Ta", "8h", 0.2027, 0.4036, 0], ["Nb", "2a", 0, 0, 0]], "relaxed_in": "r²SCAN", "starting_structure": "a guess, made by putting other elements into another crystal's structure, and relaxing or resizing it with learned potentials"}, "ground_state": {"method": "r²SCAN", "program": "dft", "energy_above_hull_meV_per_atom": 8, "magnetic_order": "none"}, "notes_on_the_results": {"notes": ["The free electrons' plasma energy is 7.74 eV (7.5 across c and 8.2 along c). The mean ε₁ first rises through zero at 2.12 eV, but with an ε₂ of 8.6 that is too damped to count as a plasmon. The lowest zero that is sharp, or has little loss, is the plasmon at 22.34 eV.", "Up to 8 eV, the mean ε₂ of the transitions between bands has local peaks of 17 at 3.2 eV and 22 at 5.5 eV. It is already over 1 at 0.3 eV, the lowest energy that is looked at, so no onset is given. A clear window, in which it stays under 1 just above the plasmon, is looked for only where the plasmon lies under 5 eV.", "At 633 nm, depending on the polarisation, it reflects 54% across c and 49% along c, a contrast of 4 points by the unrounded values.", "Between 0.5 and 5 eV, a small sphere of it in water absorbs with its most prominent peak at 1.98 eV, where its cross-section for each volume is 27 μm² per μm³ and ε is −3.8 + 7.6i for the polarisation that absorbs most. The sphere's plasmon needs ε₁ near −3.5 and a small ε₂."]}, "run_times": {"this_property": ["r²SCAN single point with independent-particle optics (5 atoms, 648 k-points, 53 empty bands): 7.3 min on 4 vCPUs (AMD EPYC)."]}}